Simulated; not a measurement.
{"formula": "AgCuAl2Te4", "space_group": "I-4", "property": "surface energy and band edges", "of": {"face": "(1 0 2)", "terminations": ["Te, with AgCuAl2Te3 at 0.12 Å beneath it as cut", "AgCuAl2Te3, with Te at 0.12 Å beneath it as cut"]}, "method": {"name": "r²SCAN+rVV10 on a slab, with HSE06 for the band edges that are marked so", "program": "dft", "known_error": "In our tests on ten faces, ionisation energies were on average 0.4 eV off in HSE06 and 0.8 in r²SCAN, and up to 1.1 and 1.7 too low (MgO), and seven faces' affinities 0.3 and 0.4 eV off on average, and up to 0.9 and 1.2; the surface energy is untested."}, "notes": ["The band edges are the crystal's own, and leave out the face's states in the gap, which either side may hold.", "The cut breaks 3.8 Al–Te (2.62 to 2.64 Å), 1.9 Ag–Te (2.75 Å) and 1.9 Cu–Te (2.58 Å) bonds per nm², for the two new faces together.", "The slab's two sides differ, so its energy and stress are their means, and any pair of numbers is in the order of the terminations.", "The slab is bare and stoichiometric. A learned potential (PET-OMat) chose its cut and starting positions, from which r²SCAN+rVV10 relaxed it, with its middle held. A reconstruction may have been missed.", "The remaining notes are on the crystal's structure and ground state.", "r²SCAN+rVV10 puts Cu's and Ag's filled d levels too high, so such a compound's gap is typically 0.6 to 1.1 eV too narrow, and can close.", "With spin–orbit coupling a gap in r²SCAN+rVV10 is usually too narrow, so it needn't be nearer the real one than the gap without."], "caution": "Some of these results are doubtful; see the notes after them.", "values": {"mean_surface_energy_J_per_m2": 0.52, "ionisation_energy_eV": [5.12, 5.17], "electron_affinity_eV": [3.53, 3.58], "ionisation_energy_hse06_eV": [5.5, 5.55], "electron_affinity_hse06_eV": [3.38, 3.42], "empty_surface_states_below_conduction_bottom_eV": 0.43, "mean_tensile_surface_stress_averaged_over_directions_N_per_m": 0.4, "outer_atoms_move_out_from_slab_middle_A": [{"Te": 0.28}, {"Ag": -0.57, "Al": {"least": -0.92, "greatest": -0.62}, "Cu": -0.59, "Te": {"least": -0.02, "greatest": 0.53}}]}, "structure": {"cell": {"a": 6.16, "c": 12.05}, "sites": [["Ag", "2a", 0, 0, 0], ["Cu", "2c", 0, 0.5, 0.25], ["Al", "2b", 0, 0, 0.5], ["Al", "2d", 0, 0.5, 0.75], ["Te", "8g", 0.2372, 0.2445, 0.3692]], "relaxed_in": "r²SCAN+rVV10", "starting_structure": "a calculated one from the Open Quantum Materials Database", "slab": {"atoms": 64, "thickness_A": 17.2, "surface_cell": {"a": 6.16, "b": 17.23, "gamma": 90.0}}}, "ground_state": {"method": "r²SCAN+rVV10", "program": "dft", "energy_above_hull_meV_per_atom": 7, "magnetic_order": "none"}, "notes_on_the_results": {"notes": ["Relaxing moves Al atoms by up to 1.0 Å, so the values are of a face that has rearranged, and may no longer end as it was cut.", "The values leave out spin–orbit coupling, which takes the crystal's gap from 1.59 to 1.45 eV, and can move both band edges."]}, "run_times": {"this_property": ["The learned potential PET-OMat, first guess at the structure, which DFT may not use (8 atoms): 9 s on 4 vCPUs (AMD EPYC).", "The learned potential PET-OMat, screening and relaxations of candidate slabs, 4 runs (at most 128 atoms): from 61 s (1 face) to 5.7 min (14 faces) on 16 vCPUs (AMD EPYC), summing to 9.4 min.", "r²SCAN+rVV10 single point, 17 runs: from 12 s (8 atoms, 160 k-points) to 2.9 min (40 atoms, 56 k-points, cell with vacuum) on 16 vCPUs (AMD EPYC), summing to 13 min.", "r²SCAN+rVV10 single point, 7 runs: from 14 s (8 atoms, 54 k-points) to 35 s (24 atoms, 4 k-points, cell with vacuum) on 4 vCPUs (AMD EPYC), summing to 2.8 min.", "r²SCAN+rVV10 relaxation in a fixed cell, 8 runs (cell with vacuum): from 29 s (24 atoms, 9 k-points, 4 steps) to 3.3 min (64 atoms, 8 k-points, 7 steps) on 16 vCPUs (AMD EPYC), summing to 8.2 min.", "r²SCAN+rVV10 single point with band energies, 4 runs (cell with vacuum): from 51 s (32 atoms, 12 k-points, bands at 20 k-points) to 3.7 min (64 atoms, 10 k-points, bands at 17 k-points) on 16 vCPUs (AMD EPYC), summing to 6.6 min.", "r²SCAN+rVV10 single point with band energies, 2 runs (8 atoms, bands at 1 k-point): 10 s (32 k-points) and 11 s (4×4×4 k-mesh) on 4 vCPUs (AMD EPYC).", "HSE06 single point with band energies (8 atoms, 4×4×4 k-mesh, bands at 2 k-points): 36 s on 16 vCPUs (AMD EPYC).", "HSE06 single point, 4 runs (cell with vacuum): from 4.7 min (24 atoms, 4 k-points) to 15 min (40 atoms, 3 k-points) on 16 vCPUs (AMD EPYC), summing to 35 min.", "Together these used 20 vCPU-hours.", "These runs were for 5 cuts of its faces together."]}}